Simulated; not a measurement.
{"formula": "Li3Pu3VS8", "space_group": "R-3m", "property": "relaxed structure and formation energy", "method": {"name": "r²SCAN", "program": "dft", "known_error": "On compounds of Pa to Cm in our tests, with or without rVV10, it missed over 50 measured formation enthalpies by 0.07 to 0.08 eV per atom and 147 volumes by 2.2% on average."}, "notes": ["A learned potential took the relaxation's first steps, and DFT finished it. No distortion of lower symmetry was looked for, except any that an order of spins or orbitals brings, so the crystal may be unstable against one.", "The values with spin–orbit coupling rest on a further run, with no atom moved and the spins started along c. All the others leave it out. With Pa to Cm we haven't tested the coupling's effect on the formation energy against measurement, and it can differ much between functionals and between programs.", "The hull is built from a list of measured and predicted phases of these elements, in the same method. Most of those were relaxed by a learned potential and then loosely by DFT, which in a few left the potential's cell as it was.", "In our tests the cohesive energies of 22 transition metals missed by 0.4 eV per atom on average, and a compound carries its elements' errors in proportion.", "In our tests the cohesive energies of Th to Cm missed by up to 1 eV per atom.", "The density takes Pu's mass number as 244.", "A label such as S1 counts that element's sites, in the structure's order.", "Our list of phases has no other structure of this formula, so none was compared.", "A partly filled 5f shell has several states in r²SCAN, and a calculation can end in one that is up to 0.1 eV per atom above the lowest, with another gap and another ranking of the magnetic orders.", "The moments on plutonium are the spins alone, without the orbital moment, which opposes the spin and is usually as large or larger. The real moments on plutonium, and their order, may be quite different, or they may vanish. With five 5f electrons plutonium's real moment is about 1 μB at most, and with six it is zero, so a larger spin here doesn't mean a larger real moment.", "Plutonium has no stable isotope, so this crystal is radioactive.", "Without a U, r²SCAN can turn an insulating sulfide or selenide with moments into a metal, as r²SCAN did GaV₄S₈ in our tests, though most such metals had no gap in HSE06 either.", "r²SCAN can give a metal moments that are too large, or that the real one lacks, and can choose the wrong order."], "caution": "Some of these results are doubtful; see the notes after them.", "structure": {"cell": {"a": 7.807, "c": 18.238}, "sites": [["Li", "9d", 0.5, 0, 0.5], ["Pu", "9e", 0.5, 0, 0], ["V", "3a", 0, 0, 0], ["S", "6c", 0, 0, 0.2475], ["S", "18h", 0.1523, 0.8477, 0.0773]], "relaxed_in": "r²SCAN", "before_relaxation": {"source": "a calculated one from the Alexandria database", "space_group": "R-3m", "cell": {"a": 7.672, "c": 18.349}, "sites": [["Li", "9d", 0.5, 0, 0.5], ["Pu", "9e", 0.5, 0, 0], ["V", "3a", 0, 0, 0], ["S", "6c", 0, 0, 0.2479], ["S", "18h", 0.1533, 0.8467, 0.078]]}}, "values": {"formation_energy_eV_per_atom": -1.733, "energy_above_hull_meV_per_atom": 29, "cohesive_energy_eV_per_atom": 4.58, "band_gap_eV": 0.0, "states_at_fermi_level_per_eV_per_atom": 0.49, "unenhanced_sommerfeld_coefficient_mJ_per_K2_per_mol_of_atoms": 1.15, "density_g_per_cm3": 5.49, "volume_Å3_per_atom": 21.39, "magnetic_order": "ferromagnetic", "kind_of_order_is_decided_in_this_method": false, "net_moment_μB_per_formula_unit": 16.0, "formation_energy_with_spin_orbit_eV_per_atom": -1.729, "band_gap_with_spin_orbit_eV": 0.0, "states_at_fermi_level_with_spin_orbit_per_eV_per_atom": 0.61, "dimensions_of_bonding": 3, "is_polar": false, "nearest_neighbours_Å": {"V–S": 2.5, "Li–S": 2.69, "Pu–S": 2.74}, "neighbours": {"Li": "6 S (2 at 2.69 and 4 at 2.71 Å) [LiS₆ octahedron, angles 82 to 98°]", "Pu": "6 S (2 at 2.74 and 4 at 2.75 Å) [PuS₆ octahedron, angles 79 to 101°]", "V": "6 S at 2.50 Å [VS₆ octahedron]", "S1": "3 Li at 2.69 Å and 3 Pu at 2.74 Å", "S2": "1 V at 2.50 Å, 2 Li at 2.71 Å and 2 Pu at 2.75 Å"}, "shortest_distances_of_other_pairs_Å": {"Li–Pu": 3.78, "Li–V": 3.78, "Li–Li": 3.9, "Pu–Pu": 3.9, "Pu–V": 3.9}, "lowest_mixture_of_other_formulas": [{"formula": "Pu3S5", "space_group": "Pnma", "share_of_atoms": 0.533, "formation_energy_eV_per_atom": -2.052, "structure_is_by_analogy": true}, {"formula": "LiVS2", "space_group": "P-3m1", "share_of_atoms": 0.267, "formation_energy_eV_per_atom": -1.368, "structure_is_from": "the Materials Project"}, {"formula": "Li2S", "space_group": "Fm-3m", "share_of_atoms": 0.2, "formation_energy_eV_per_atom": -1.511, "structure_is_from": "the Materials Project"}], "energy_above_that_mixture_meV_per_atom": 29}, "notes_on_the_results": {"notes": ["The states at the Fermi level are averaged over about 0.1 eV. Its bands overlap so little that this average may be what gives it most of them, so they and the Sommerfeld coefficient are only rough.", "Through its 6 S, Li shares edges with 4 Li, 4 Pu and 2 V, and corners with 6 Pu. Through its 6 S, Pu shares edges with 4 Li, 4 Pu and 2 V, and corners with 6 Li. Through its 6 S, V shares edges with 6 Li and 6 Pu.", "The formation energy is relative to bcc Li, distorted δ-Pu (not its usual form, antiferromagnetic in r²SCAN, unlike the real metal), bcc V and orthorhombic S₈.", "The magnetic order is undecided, since the lowest states are too close to rank with confidence.", "The V ions lie on a symmetry axis and, by a rough count from the net moment, may have their d level partly filled, and no run started from a Jahn–Teller distortion that alternates from ion to ion. So r²SCAN could have missed a gap that needs such a distortion, or an order of the orbitals or charges.", "Any gap is under 0.05 eV, as the valence and conduction bands touch or nearly do. r²SCAN puts the filled 5f levels of plutonium too high and the empty ones too low, which can close a gap, and then makes its magnetic order unreliable."]}, "run_times": {"relaxation_and_ground_state": ["The learned potential PET-OMat, first guess at the structure, which DFT may not use (15 atoms): 6 s on 4 vCPUs (Intel Xeon).", "r²SCAN single point, 4 runs (15 atoms, spin-polarised): from 23 s (3×3×3 k-mesh) to 76 s (128 k-points, light settings) on 4 vCPUs (Intel Xeon), summing to 3.7 min.", "r²SCAN single point, 12 runs (spin-polarised): from 23 s to 8.8 min (both of those: 30 atoms, 64 k-points, light settings) on 16 vCPUs, summing to 32 min.", "r²SCAN relaxation, 2 runs (15 atoms, spin-polarised): 37 s (5×5×5 k-mesh, 2 steps) and 56 s (4×4×4 k-mesh, 6 steps) on 16 vCPUs (Intel Xeon).", "r²SCAN single point with band energies, 2 runs (15 atoms, 400 k-points, spin-polarised): 54 s (bands at 18 k-points) and 68 s (bands at 101 k-points) on 16 vCPUs (Intel Xeon).", "r²SCAN single point with density of states (15 atoms, 4×4×4 k-mesh, 8×8×8 k-mesh for the density of states, spin-polarised): 23 s on 16 vCPUs (Intel Xeon).", "r²SCAN+SOC single point with density of states (15 atoms, 4×4×4 k-mesh, 8×8×8 k-mesh for the density of states): 7.5 min on 16 vCPUs (Intel Xeon).", "Together these used 12 vCPU-hours."]}}